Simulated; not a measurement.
{"formula": "C6H20Br2N2O2", "space_group": "P-1", "property": "band gap under pressure", "method": {"name": "r²SCAN+rVV10, from cells of slightly less and more volume with the shape and atoms relaxed, at 0 K", "program": "dft", "known_error": "In our tests of r²SCAN on nine mostly stiff crystals without moments, the gap's dE/d ln V was on average 1.0 eV from the measured one and its dE/dP 7 meV per GPa, though a soft crystal's error per GPa can be many times that."}, "notes": ["Its molecules, chains or layers are only weakly bound to one another, so the modulus, and any slope per GPa, is rough.", "The remaining notes are on the crystal's structure and ground state.", "In a crystal of molecules, the gap in r²SCAN+rVV10 was typically 35 to 45% narrower than by G₀W₀ in our tests."], "values": {"gap_slope_with_pressure_meV_per_GPa": 185, "gap_slope_with_log_volume_eV": -2.99, "least_direct_gap_slope_with_log_volume_eV": -2.93, "hydrostatic_bulk_modulus_GPa": 16.2}, "structure": {"cell": {"a": 6.272, "b": 6.739, "c": 7.058, "alpha": 71.04, "beta": 87.65, "gamma": 86.34}, "sites": [["C", "2i", 0.116, 0.4745, 0.3285], ["C", "2i", 0.1334, 0.2678, 0.8967], ["C", "2i", 0.2105, 0.3996, 0.5348], ["H", "2i", 0.0307, 0.3511, 0.2996], ["H", "2i", 0.0029, 0.2265, 1.0069], ["H", "2i", 0.0449, 0.7812, 0.3239], ["H", "2i", 0.2224, 0.3937, 0.9152], ["H", "2i", 0.2426, 0.5238, 0.2149], ["H", "2i", 0.2263, 0.9203, 0.5033], ["H", "2i", 0.2401, 0.1311, 0.9063], ["H", "2i", 0.2994, 0.5208, 0.564], ["H", "2i", 0.3161, 0.2602, 0.5508], ["H", "2i", 0.3104, 1.0245, 0.2885], ["O", "2i", 0.1815, 0.9648, 0.3632], ["N", "2i", 0.0396, 0.3423, 0.6938], ["Br", "2i", 0.3867, 0.7922, 0.8042]], "relaxed_in": "r²SCAN+rVV10", "starting_structure": "a measured one from the Crystallography Open Database"}, "ground_state": {"method": "r²SCAN+rVV10", "program": "dft", "energy_above_hull_meV_per_atom": 100, "band_gap_eV": 5.47, "magnetic_order": "none"}, "notes_on_the_results": {"notes": ["With 2% less and more volume (steps of 0.02 in ln V), and the shape and atoms relaxed, the pressure changes by +0.35 and −0.30 GPa, which is a bulk modulus of 16.2 GPa. Each 1% of volume changes a by 0.38%, b by 0.28% and c by 0.28%, and the angles too.", "The r²SCAN+rVV10 gap changes by +61 meV when squeezed and by −59 meV when stretched, so dE/d ln V is −2.99 eV and dE/dP is 184.6 meV per GPa.", "The least direct gap changes by +59 meV when squeezed and by −58 meV when stretched, so its dE/d ln V is −2.93 eV and its dE/dP is 180.6 meV per GPa.", "The remaining notes are on the crystal's structure and ground state.", "Its volume ends 7% smaller than in the measured structure from which it began. The calculation leaves out thermal and zero-point expansion."]}, "run_times": {"this_property": ["r²SCAN+rVV10 relaxation in a fixed cell, 11 runs (32 atoms, 144 k-points): from 8 s (2 steps) to 51 s (7 steps) on 16 vCPUs, summing to 5.1 min.", "r²SCAN+rVV10 single point with band energies, 3 runs (32 atoms, 36 k-points, bands at 69 k-points): 4 to 11 s each on 16 vCPUs, summing to 23 s.", "Together these used 88 vCPU-minutes."]}}